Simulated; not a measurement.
{"property": "capture of carriers at a defect's level", "host": "Hf₀.₅Zr₀.₅O₂ in hafnia's polar orthorhombic form, with Hf and Zr in alternate (001) planes", "formula": "HfZrO4", "space_group": "Pc", "defect": "N on a site of O next to N on a site of O", "symbol": "N_O–N_O", "level": "(+1/0)", "lies_on": "site 1 of O's 4 kinds (1 Hf and 2 Zr at a mean 2.11 Å in the crystal) and site 1 of O's 4 kinds (1 Hf and 2 Zr at a mean 2.11 Å in the crystal)", "method": "Every value is calculated by DFT, and not measured, in our plane-wave PAW DFT code. Each is under its method's name: the screened hybrid HSE06; DD-r²SCAN, which is r²SCAN with a share of 1/ε∞ = 0.205 of unscreened exact exchange; the middle-range hybrid HISS; or plain r²SCAN, whose gap is too narrow. The cell has 144 sites, on r²SCAN's lattice, with one mean-value k-point and smooth cutoffs centred on 510 eV (HSE06 and HISS) and 540 eV (DD-r²SCAN and r²SCAN). Each charge's start came from a search of many sites, shapes and spins in r²SCAN and HSE06, on an earlier build. HSE06 relaxed those starts. To find two states that a downhill path joins, one charge's structure is then given the other charge and relaxed. Each method relaxed both states at those spins, and followed each along the line through the minima, with closed shells kept unpolarised. Lower electronic states were searched for at both minima's structures, and not at the other points. The points take a looser SCF tolerance than the default, which moved a test's energy by under 0.2 meV. Where the carrier leaves its orbital on the defect, the difference of the two curves is extended as a straight line. Levels have Kumagai and Oba's correction (Phys. Rev. B 89, 195205), and count from that method's own band edges. The ions beyond the cell are added, as a second vibration that a point charge displaces, to the relaxation energies, Huang–Rhys factors, light, barriers and cross-sections. Cross-sections follow Alkauskas, Yan and Van de Walle (Phys. Rev. B 90, 075202), on each method's anharmonic curves. All take HSE06's electron–phonon coupling with the bands within 26 meV of the edge, uncorrected for the cell's charge, and a point charge's Sommerfeld factor at HSE06's harmonic mean mass. That analysis is by our own code. There is no spin–orbit coupling, dispersion term, vibrational entropy or narrowing of the gap by vibrations.", "lab_check": {"result": "This kind missed most of the marks that were set before it was compared with measurements. Only its levels passed. The figures are HSE06's, mostly for Si, Ge and GaN, and no gate oxide or silicon nitride was checked.", "levels": "Passed in HSE06 and DD-r²SCAN, and missed in the other two. 55 of 57 were found, and missed by 0.13 eV on average (10% of the gap), and by up to 0.67. DD-r²SCAN's missed by 0.13, HISS's by 0.18 and r²SCAN's by 0.28. Differences within a host missed by 0.14 eV, which is 90% of their mean size, though those over 0.2 eV had the right sign in 93% of pairs. The only three in oxides (Ga₂O₃ and ZnO) were all about 0.4 eV too shallow (34 to 71% of their depth). HSE06's gaps of GaN and AlN are 8% too narrow, and the other hybrids' 5 to 16% too wide. Oxides' gaps may be further off.", "relaxation_energies": "Missed. 20 were too large by 0.17 eV on average (53% of the measured mean), as an offset and not a factor, and the other hybrids' were larger still. In GaN about 0.07 eV of that comes from how the measured ones are defined. Changes within a host were good to 28%, and those over 0.1 eV had the right sign in 96% of pairs. Ten phonon energies were 37% too low, largely as they leave out the ions beyond the cell.", "light": "Missed. All 16 energies were too low, by 0.45 eV on average (17%; DD-r²SCAN's missed by 12% and HISS's by 11%) and by up to 1.3 in ZnO, though changes over 0.2 eV within a host all had the right sign. Ten widths in GaN were within 11% on average, but their order was unreliable.", "cross_sections": "Missed badly. 30 of 44 got a value. The 16 that release under three times their relaxation energy were off by a median factor of 10, and by up to 10⁵. The other 14 were off by a median factor of about 6,000, and by up to 10¹⁰ or more, nearly all too low, as were all 7 at attractive centres.", "barriers": "Missed. The cross-sections' own had a value for only 11, which missed by 0.02 eV on average, or as much as their size. Of the 16 classical barriers on the curves, 8 were under 0.1 eV, and the rest were 0.12 to 2.3 eV. So a high barrier or a small cross-section here doesn't show that the real capture is slow."}, "known_error": "A random sample, of 69 levels of 25 defects, was repeated in HSE06 in a cell about twice as large, at one k-point. In gaps over 2 eV the levels moved by 0.3% of the gap on average, the relaxation energies by 1.5% of their mean and the barriers by 5% of theirs. In narrower gaps those were 1.3%, 7% and 27%, the last mostly in a few cases. Cross-sections typically moved under twofold, but at worst by over 10⁵ (in Ge). By the later, fuller set of those repeats, about one in nine distances between the minima, and one in seven Huang–Rhys factors, moved by 10% or more. Searching 26 crossings in all coordinates changed their barriers by about 20% of their mean, and lowered 5 by over 0.1 eV. In a small cell, VASP's HSE06 repeated 172 sums of the two relaxation energies to 0.3% of their mean in the wider gaps, and to 0.5% in the narrower. In one more it ended in another electronic state, and was 55% higher. A barrier that rests on an extended curve is rough. Searching 61 defects again, with three times the random moves, found a lower state at 7 of their 183 stable charges (4%).", "definitions": "Q is the mass-weighted distance along the straight line from the higher charge's minimum (x = 0) to the lower's (x = 1). A charge's relaxation energy is its energy at the other's structure above its own minimum. Its phonon energy is from the cell's curvature along Q about that minimum, and its Huang–Rhys factor counts the phonons in its relaxation. A barrier on the curves is the least classical energy at which the two states meet, with the carrier at its band's edge. Tunnelling or a crossing off the line can make a real activation energy far lower, and a repulsive centre's field adds to it. Marcus's is (released − λ)²/4λ, for the mean relaxation energy λ, where the two are within twofold. A capture is inverted if it releases more than the final charge's relaxation energy. Light's energies are vertical ones, between the level and that band's edge. They're given where they lie in the gap and both charges keep the carrier on the defect, and don't show that it glows. A width is at half height, for a Gaussian. It takes one vibration along the line for all those in the cell, and so is narrower than they would give wherever soft and stiff ones both take part. A cross-section is for direct capture by many phonons alone, into one final structure, and is the coefficient over √(3kT/m), with the density-of-states mass. It leaves out capture through excited or hydrogen-like states, other vibrations, Auger capture and light, so a real one can be far larger. The carrier is taken to be in its band, though many oxides trap holes by themselves. A host's atom between the sites, with an empty site beside it, has sometimes just swung aside by about 1 Å, with its bonds whole. A small v is a vacancy.", "notes_with_values_in_HSE06_unless_they_name_another_method": ["In this host HSE06 traps a hole with no defect, about 0.35 eV from its band's edge. So a defect binds one only by as much as its level is deeper than that.", "Some of these results are doubtful; see the notes after them."], "band_gap_eV": {"HSE06": 5.62, "DD-r²SCAN": 6.33, "HISS": 6.49, "r²SCAN": 4.47}, "level_above_valence_band_eV": {"HSE06": 2.98, "DD-r²SCAN": 3.36, "HISS": 3.61, "r²SCAN": 2.18}, "distance_between_the_minima_u½Å": {"HSE06": 2.36, "DD-r²SCAN": 2.35, "HISS": 2.34, "r²SCAN": 2.33}, "longest_move_of_an_atom_Å": {"HSE06": 0.17, "DD-r²SCAN": 0.18, "HISS": 0.17, "r²SCAN": 0.18}, "part_of_each_relaxation_energy_from_ions_beyond_the_cell_eV": 0.29, "states": [{"charge": 1, "net_spin_μB": 1, "structure_in_HSE06": "One N lies 0.50 Å from a 3-fold site of O, with 1 N at 1.35 Å, 2 Zr at 2.19 to 2.20 Å, 2 Hf at 2.34 to 2.90 Å and 3 O at 2.66 to 2.73 Å. One N lies 0.93 Å from a 3-fold site of O, with 1 N at 1.35 Å, 1 Zr at 2.05 Å, 1 Hf at 2.16 Å and 2 O at 2.53 to 2.64 Å. Those two atoms are 1.35 Å apart.", "relaxation_energy_eV": {"HSE06": 1.2, "DD-r²SCAN": 1.24, "HISS": 1.29, "r²SCAN": 1.14}, "phonon_energy_meV": {"HSE06": 39, "DD-r²SCAN": 40, "HISS": 41, "r²SCAN": 39}, "Huang_Rhys_factor": {"HSE06": 27.0, "DD-r²SCAN": 27.0, "HISS": 28.0, "r²SCAN": 26.0}}, {"charge": 0, "net_spin_μB": 0, "structure_in_HSE06": "One N lies 0.53 Å from a 3-fold site of O, with 1 N at 1.51 Å, 2 Zr at 2.12 to 2.22 Å, 2 Hf at 2.23 to 2.76 Å and 3 O at 2.66 to 2.72 Å. One N lies 0.75 Å from a 3-fold site of O, with 1 N at 1.51 Å, 1 Zr at 1.98 Å and 1 Hf at 2.08 Å. Those two atoms are 1.51 Å apart.", "relaxation_energy_eV": {"HSE06": 1.11, "DD-r²SCAN": 1.14, "HISS": 1.19, "r²SCAN": 1.04}, "phonon_energy_meV": {"HSE06": 34, "DD-r²SCAN": 35, "HISS": 36, "r²SCAN": 33}, "Huang_Rhys_factor": {"HSE06": 27.0, "DD-r²SCAN": 28.0, "HISS": 28.0, "r²SCAN": 26.0}}], "electron_capture": {"reaction": "N_O–N_O(+1) + e⁻ → N_O–N_O(0)", "centre": "attractive", "energy_released_eV": {"HSE06": 2.64, "DD-r²SCAN": 2.97, "HISS": 2.88, "r²SCAN": 2.29}, "Marcus's_barrier_eV": {"HSE06": 0.48, "DD-r²SCAN": 0.66, "HISS": 0.54, "r²SCAN": 0.33}, "emitted_light_eV": {"HSE06": 1.53, "DD-r²SCAN": 1.83, "HISS": 1.69, "r²SCAN": 1.25}, "its_width_at_0_K_eV": {"HSE06": 0.53, "DD-r²SCAN": 0.54, "HISS": 0.55, "r²SCAN": 0.51}, "absorbed_light_that_frees_the_carrier_eV": {"HSE06": 3.85, "DD-r²SCAN": 4.21, "HISS": 4.17, "r²SCAN": 3.42}, "doubts_on_the_cross_section": "An attractive centre often captures much faster through its hydrogen-like states.", "direct_multiphonon_cross_section_at_300_K_cm²": {"HSE06": 1.4e-19, "DD-r²SCAN": 1.5e-21, "HISS": 2.7e-20, "r²SCAN": 4.8e-18}, "its_range_among_the_hybrids_in_decades": 2.0, "in_HSE06": {"coupling_eV_per_u½Å": 0.022, "coupling_taken_at": "N_O–N_O(0)", "Sommerfeld_factor_at_300_K": 9.2, "coefficient_at_300_K_cm³_per_s": 1.2e-12, "cross_section_cm²": {"150 K": 4.5e-20, "450 K": 6.6e-19}, "its_activation_energy_near_300_K_eV": 0.08}}, "hole_capture": {"reaction": "N_O–N_O(0) + h⁺ → N_O–N_O(+1)", "centre": "neutral", "energy_released_eV": {"HSE06": 2.98, "DD-r²SCAN": 3.36, "HISS": 3.61, "r²SCAN": 2.18}, "barrier_rests_on_an_extended_curve_in": "r²SCAN", "Marcus's_barrier_eV": {"HSE06": 0.71, "DD-r²SCAN": 0.99, "HISS": 1.14, "r²SCAN": 0.27}, "emitted_light_eV": {"HSE06": 1.77, "DD-r²SCAN": 2.12, "HISS": 2.33, "r²SCAN": 1.04}, "its_width_at_0_K_eV": {"HSE06": 0.56, "DD-r²SCAN": 0.57, "HISS": 0.59, "r²SCAN": 0.54}, "absorbed_light_that_frees_the_carrier_eV": {"HSE06": 4.09, "DD-r²SCAN": 4.5, "HISS": 4.8, "r²SCAN": 3.22}, "direct_multiphonon_cross_section_at_300_K_cm²": {"HSE06": 4e-22, "DD-r²SCAN": 2.1e-24, "HISS": "under 1e-24", "r²SCAN": 2.7e-18}, "in_HSE06": {"coupling_eV_per_u½Å": 0.007, "coupling_taken_at": "N_O–N_O(+1)", "Sommerfeld_factor_at_300_K": 1.0, "coefficient_at_300_K_cm³_per_s": 3e-15, "cross_section_cm²": {"150 K": 3.3e-23, "450 K": 4.9e-21}, "its_activation_energy_near_300_K_eV": 0.14}}, "agreement_between_methods": {"the_level_lies": {"in the gap's upper half": "HSE06, DD-r²SCAN and HISS", "in the gap's lower half": "r²SCAN"}, "the_lower_barrier_on_the_curves_is": {"neither, within 0.05 eV or both too high": "HSE06 and DD-r²SCAN", "the electron's": "HISS", "the hole's": "r²SCAN"}, "the_electron's_capture_is": {"inverted": "HSE06, DD-r²SCAN, HISS and r²SCAN"}, "the_hole's_capture_is": {"inverted": "HSE06, DD-r²SCAN, HISS and r²SCAN"}, "range_of_λ_among_the_hybrids_as_percent_of_its_mean": 7}, "atoms_in_HSE06": {"orbital_that_takes_the_carrier": "By Löwdin's projections at x = 0.5 and one k-point, which can make like atoms differ, it has 45% on N2 (mostly p), 23% on N1 (mostly p) and 5% on Zr2 (mostly d), and 1% on the half of the atoms that is furthest from the defect.", "bonds_and_near_distances_that_change_most_Å_from_+1_to_0": ["Zr3–N2 3.192 → 2.966", "N1–N2 1.352 → 1.509", "Hf1–N1 2.897 → 2.760", "O4–Hf2 2.237 → 2.371", "Hf2–N1 2.343 → 2.229", "Hf1–N2 2.160 → 2.083"], "columns": "atom | place at x = 0, in Å from the defect's middle | move to x = 1, in Å | moments at x = 0 and 1, in μB | Bader charges likewise", "nearest_atoms": ["N1 | -0.65 -0.16 0.05 | -0.01 0.04 -0.07 | 0.27 0.00 | -1.02 -1.22", "N2 | 0.65 0.16 -0.05 | 0.16 0.03 0.05 | 0.47 0.00 | -0.84 -1.16", "Zr1 | 0.73 -1.60 0.99 | 0.01 0.06 -0.04 | 0.03 0.00 | 2.60 2.59", "Hf1 | 0.93 1.38 -1.81 | -0.01 -0.05 0.07 | 0.03 0.00 | 2.74 2.73", "Zr2 | -1.96 1.40 0.86 | 0.05 -0.03 -0.02 | 0.06 0.00 | 2.71 2.69", "Hf2 | -1.57 -1.39 -1.72 | 0.06 0.05 0.05 | 0.05 0.00 | 2.77 2.75", "O1 | -0.36 2.45 -0.47 | 0.01 0.04 0.01 | 0.01 0.00 | -1.37 -1.37", "O2 | 0.06 -0.31 -2.58 | 0.00 0.01 -0.05 | 0.01 0.00 | -1.36 -1.36", "O3 | -0.37 -2.77 -0.41 | 0.01 -0.01 0.00 | 0.01 0.00 | -1.39 -1.39", "Zr3 | 3.44 1.38 0.92 | -0.06 -0.01 -0.01 | 0.01 0.00 | 2.72 2.71", "O4 | -3.17 -2.37 -2.94 | -0.03 -0.03 -0.02 | 0.01 0.00 | -1.38 -1.38"]}, "curves_in_HSE06": {"columns": "x | Q in u½Å | the cell's energy in eV above its own minimum, of N_O–N_O(+1) | of N_O–N_O(0). Brackets mark a point that the curve leaves out, as one charge's electrons are changing their state there or before it, and a dash one that wasn't obtained.", "points": ["-1.51 | -3.58 | 2.605 | (5.321)", "-1.13 | -2.66 | 1.410 | 3.844", "-0.75 | -1.78 | 0.612 | 2.597", "-0.38 | -0.90 | 0.150 | 1.588", "0.00 | 0.00 | 0.000 | 0.824", "0.25 | 0.59 | 0.061 | 0.459", "0.50 | 1.18 | 0.240 | 0.202", "0.75 | 1.77 | 0.529 | 0.050", "1.00 | 2.36 | 0.919 | 0.000", "1.42 | 3.35 | 1.776 | 0.136", "1.88 | 4.44 | 2.982 | 0.595", "2.35 | 5.56 | (4.405) | 1.394", "2.86 | 6.76 | – | 2.592"]}, "host_crystal": {"primitive_cell_Å": ["0.0000 5.0511 0.0000", "-0.0077 0.0000 5.0781", "5.2654 0.0000 -0.0080"], "supercell_matrix": [[-2, 1, -1], [1, -2, -1], [-1, -2, 1]], "nearest_image_Å": 12.5, "means_over_directions_in_r²SCAN": {"optical_permittivity": 4.88, "static_permittivity": 23.6, "mean_longitudinal_optical_phonon_meV": 83}, "masses_of_one_band_and_valley_in_HSE06": {"electron": {"density_of_states": 1.8, "harmonic_mean": 1.8}, "hole": {"density_of_states": 2.5, "harmonic_mean": 1.7}}}, "notes_on_the_results": {"notes_with_values_in_HSE06_unless_they_name_another_method": ["This N_O–N_O(0) lies 0.14 eV above the lowest that was found at that charge, which lies on site 1 of O's 4 kinds (1 Hf and 2 Zr at a mean 2.11 Å in the crystal) and site 2 of O's 4 kinds (2 Hf and 1 Zr at a mean 2.11 Å in the crystal). The level between the two charges' lowest states, which needs a change of site, is at 2.84 eV from the valence band's edge.", "N_O–N_O(0) is never the lowest charge (a negative U), by at least 0.10 eV: +1 and -2 are equal at 2.74 eV from the valence band's edge, though their lowest states and its own aren't all on one kind of site."]}, "run_times": ["HSE06 relaxation and search for lower electronic states in our DFT code, 4 runs (144 atoms): 28 to 33 s each on one H100.", "HSE06 in our DFT code: both charges' relaxations, the points of both curves, and the searches for lower electronic states (144 atoms): 207 s on one H100.", "HSE06 relaxation of the perfect supercell, and band edges in the primitive cell, in our DFT code (144 atoms): 24 s on one H200.", "HSE06 electron–phonon couplings with the band edges in our DFT code (144 atoms): 149 s on one H100.", "DD-r²SCAN in our DFT code: both charges' relaxations, the points of both curves, and the searches for lower electronic states (144 atoms): 265 s on one H100.", "DD-r²SCAN relaxation of the perfect supercell, and band edges in the primitive cell, in our DFT code (144 atoms): 24 s on one H200.", "HISS in our DFT code: both charges' relaxations, the points of both curves, and the searches for lower electronic states (144 atoms): 398 s on one H100.", "HISS relaxation of the perfect supercell, and band edges in the primitive cell, in our DFT code (144 atoms): 34 s on one H200.", "r²SCAN in our DFT code: both charges' relaxations, the points of both curves, and the searches for lower electronic states (144 atoms): 857 s on 32 vCPUs (Intel Xeon 6975P-C).", "r²SCAN relaxation of the perfect supercell, and band edges in the primitive cell, in our DFT code (144 atoms): 17 s on 32 vCPUs (AMD EPYC)."]}